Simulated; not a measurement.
{"formula": "LiBiHgF6", "space_group": "P-31c", "property": "band gap", "method": {"name": "HSE06, without phonons or spin–orbit coupling, but for the values that name the coupling", "program": "dft", "known_error": "In our tests on 56 compounds of Tl, Pb or Bi, HSE06 without spin–orbit coupling missed the measured gap by 0.5 eV on average, and was usually too wide."}, "notes": ["HSE06's band edges were sought on its k-mesh, at points where the ground state's bands lie at or near their edges, and where its own levels pointed to a narrower gap. So a place that symmetry doesn't fix is usually taken from those bands, and is only rough.", "The change that spin–orbit coupling makes to the gap is from HSE06 made self-consistent with it.", "In our tests on 16 gaps under 4 eV, HSE06 with the coupling was 0.2 eV narrower than measured on average, and it can be 1 eV narrower in an ionic crystal.", "Coordinates of k are in the reciprocal axes of the conventional cell."], "structure": {"cell": {"a": 5.522, "c": 9.892}, "sites": [["Li", "2c", "1/3", "2/3", 0.25], ["Bi", "2b", 0, 0, 0], ["Hg", "2d", "2/3", "1/3", 0.25], ["F", "12i", 0.0359, 0.3537, 0.1327]], "relaxed_in": "r²SCAN", "starting_structure": "a calculated one from the Alexandria database"}, "values": {"band_gap_eV": 4.29, "gap_type": "indirect", "valence_top_at": "near k = (0.34, 0.32, 0.46)", "conduction_bottom_at": "Γ", "least_direct_gap_eV": 4.77, "least_direct_gap_at": "Γ", "band_gap_with_spin_orbit_eV": 4.07, "least_direct_gap_with_spin_orbit_eV": 4.51}, "ground_state": {"method": "r²SCAN", "program": "dft", "energy_above_hull_meV_per_atom": 64, "band_gap_eV": 3.24, "band_gap_with_spin_orbit_eV": 3.05, "magnetic_order": "none"}, "run_times": {"this_property": ["HSE06 single point with band energies, 2 runs (18 atoms): 11 s (18 k-points, bands at 1 k-point) and 30 s (32 k-points, bands at 2 k-points) on 16 vCPUs (Intel Xeon).", "HSE06+SOC single point with band energies (18 atoms, 18 k-points, bands at 1 k-point): 2.5 min on 16 vCPUs (Intel Xeon).", "Together these used 51 vCPU-minutes."]}}